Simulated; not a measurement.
{"formula": "Zn3GeF8", "space_group": "Cm", "property": "surface energy and band edges", "of": {"face": "(1 1 -2)", "terminations": ["Ge, with 2 F at 0.22 Å beneath it as cut", "F, with Zn at 0.19 Å, F at 0.39 Å and Zn at 0.97 Å beneath it as cut"]}, "method": {"name": "r²SCAN on a slab", "program": "dft"}, "notes": ["The cut breaks 8.0 Zn–F (1.90 to 2.11 Å) and 1.6 Ge–F (2.11 Å) bonds per nm², for the two new faces together.", "The slab's two sides differ, so its energy and stress are their means, and any pair of numbers is in the order of the terminations.", "The slab is bare and stoichiometric. A learned potential (PET-OMat) chose its cut.", "The remaining notes are on the crystal's structure and ground state.", "The gap of a halide in r²SCAN is typically 25 to 35% too narrow, by our tests."], "caution": "Some of these results are doubtful; see the notes after them.", "structure": {"cell": {"a": 11.859, "b": 4.043, "c": 8.553, "beta": 116.78}, "sites": [["Zn", "2a", 0, 0, 0], ["Zn", "2a", 0.0907, 0, 0.4676], ["Zn", "2a", 0.2743, 0, 0.9261], ["Ge", "2a", 0.3608, 0, 0.4214], ["F", "2a", 0.0947, 0, 0.87], ["F", "2a", 0.1039, 0, 0.2546], ["F", "2a", 0.2372, 0, 0.6773], ["F", "2a", 0.3198, 0, 0.1887], ["F", "2a", 0.4666, 0, 0.9897], ["F", "2a", 0.5437, 0, 0.4758], ["F", "2a", 0.8172, 0, 0.9472], ["F", "2a", 0.9073, 0, 0.4063]], "relaxed_in": "r²SCAN", "starting_structure": "a calculated one from the Alexandria database", "slab": {"atoms": 72, "thickness_A": 17.6, "surface_cell": {"a": 6.26, "b": 9.97, "gamma": 90.0}}}, "values": {"mean_surface_energy_J_per_m2": null, "ionisation_energy_eV": null, "electron_affinity_eV": null}, "ground_state": {"method": "r²SCAN", "program": "dft", "energy_above_hull_meV_per_atom": 109, "magnetic_order": "none"}, "notes_on_the_results": {"notes": ["As cut, the slab has an electric field inside, from a polar cut or from charge that passes between its sides, and it wasn't relaxed. Another termination of this face needn't have one. Such a field tilts a slab's levels, and makes its energy depend on its thickness. So its figures are unreliable, and none is given as a value."], "on_the_method": {"known_error": "None applies, since it gives no value."}}, "run_times": {"this_property": ["The learned potential PET-OMat, first guess at the structure, which DFT may not use (12 atoms): 10 s on 4 vCPUs (AMD EPYC).", "The learned potential PET-OMat, screening and relaxations of candidate slabs, 5 runs (at most 128 atoms): from 78 s (1 face) to 6.0 min (13 faces) on 16 vCPUs (AMD EPYC), summing to 17 min.", "r²SCAN relaxation in a fixed cell, 2 runs (4 k-points, cell with vacuum): 31 s (72 atoms, 6 steps) and 50 s (108 atoms, 9 steps) on 16 vCPUs.", "r²SCAN single point, 16 runs: from 15 s (72 atoms, 4 k-points, cell with vacuum) to 7.0 min (72 atoms, 54 k-points, cell with vacuum) on 16 vCPUs, summing to 29 min.", "r²SCAN single point, 6 runs: from 17 s (12 atoms, 72 k-points) to 62 s (24 atoms, 54 k-points) on 4 vCPUs (Intel Xeon), summing to 3.0 min.", "r²SCAN single point with band energies (108 atoms, 6 k-points, bands at 17 k-points, cell with vacuum): 2.2 min on 16 vCPUs (Intel Xeon).", "r²SCAN single point with band energies, 2 runs (12 atoms, bands at 1 k-point): 10 s (45 k-points) and 12 s (30 k-points) on 4 vCPUs (Intel Xeon).", "HSE06 single point with band energies (12 atoms, 30 k-points, bands at 5 k-points): 10 s on 16 vCPUs (AMD EPYC).", "HSE06 single point (72 atoms, 4 k-points, cell with vacuum): 4.3 min on 16 vCPUs (Intel Xeon).", "Together these used 15 vCPU-hours.", "These runs were for 7 cuts of its faces together."]}}